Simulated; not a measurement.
{"formula": "SrNb2O6", "space_group": "P2_1/c", "property": "quasiparticle band gap", "method": {"name": "G₀W₀ from r²SCAN, without phonons or spin–orbit coupling, but for the values that name the coupling", "program": "dft", "known_error": "In our tests on 47 oxides of early transition metals, G₀W₀ from r²SCAN was nearly always too wide: by 0.3 eV on average against ten band gaps, and by 1.2 against 37 edges of absorption. With Ti, V or Cr that is probably partly because our basis is incomplete."}, "notes": ["For the gap with spin–orbit coupling, each band edge is moved as the coupling moves it in r²SCAN.", "Excitons absorb light below this gap: by some tens of meV in a covalent semiconductor, by up to several tenths of an eV in an oxide, and by 1 to 4 eV where molecular ions or separate groups, such as NO₂⁻ or VO₄³⁻, hold them.", "The DFT code gives the quasiparticle levels, and our own scripts extrapolate them in plane waves and k-points and interpolate them onto a denser mesh of k-points.", "Coordinates of k are in the reciprocal axes of the conventional cell."], "caution": "Some of these results are doubtful; see the notes after them.", "values": {"band_gap_eV": 4.87, "gap_type": "direct, or nearly so", "valence_top_at": "Γ", "conduction_bottom_at": "Γ", "least_direct_gap_eV": 4.87, "numerical_error_eV": 0.07, "quasiparticle_weight_at_valence_top": 0.74, "quasiparticle_weight_at_conduction_bottom": 0.79, "gap_between_the_same_states_in_r²SCAN_eV": 3.53, "gap_between_the_same_states_with_bare_exchange_eV": 13.9, "band_gap_with_spin_orbit_eV": 4.86, "least_direct_gap_with_spin_orbit_eV": 4.86}, "measured": ["Measured: band gap 4.18 eV (powder, UV-vis diffuse reflectance absorption edge)."], "structure": {"cell": {"a": 7.717, "b": 5.601, "c": 11.046, "beta": 90.32}, "sites": [["Sr", "4e", 0.2499, 0.0352, 0.0391], ["Nb", "4e", 0.0122, 0.5258, 0.144], ["Nb", "4e", 0.4765, 0.0336, 0.3573], ["O", "4e", 0.0336, 0.7187, 0.9743], ["O", "4e", 0.0483, 0.6373, 0.712], ["O", "4e", 0.2486, 0.1408, 0.3711], ["O", "4e", 0.2508, 0.0328, 0.6462], ["O", "4e", 0.4491, 0.6421, 0.7129], ["O", "4e", 0.4668, 0.7195, 0.9743]], "relaxed_in": "r²SCAN", "starting_structure": "a measured one from the Crystallography Open Database"}, "ground_state": {"method": "r²SCAN", "program": "dft", "energy_above_hull_meV_per_atom": 0, "band_gap_eV": 3.53, "magnetic_order": "none"}, "notes_on_the_results": {"notes": ["Other k-points, in another valley or along a flat band, lie so near an edge in energy that whether the gap is direct is too close to tell. Taken at face value, the valence band is 0.03 eV lower at a point near k = (0.17, 0.08, −0.33) than at Γ.", "On 16 k-points, with the screening and the empty bands cut off at 100 eV, G₀W₀'s gap is an unconverged 4.67 eV. Extrapolating the mesh, from 8 and 16 points, changes that by 0.00 eV. Extrapolating the basis, by runs with harder PAW files and cutoffs of up to 260 eV on a coarser mesh, and by a remainder that is fitted to higher cutoffs in small cells, changes it by +0.19 eV. The numerical error is about ±0.07 eV, mostly from the basis.", "Spin–orbit coupling changes r²SCAN's gap by under 0.02 eV."]}, "run_times": {"this_property": ["G₀W₀@r²SCAN quasiparticle energies with their ground state, 2 runs (36 atoms): 38 s (8 k-points, 1,228 bands, 100 eV screening cutoff) and 48 s (2 k-points, 2,442 bands, 165 eV screening cutoff) on 16 vCPUs (AMD EPYC).", "G₀W₀@r²SCAN quasiparticle energies with their ground state, 2 runs (36 atoms): 60 s (16 k-points, 1,228 bands, 100 eV screening cutoff) and 1.8 min (2 k-points, 4,689 bands, 260 eV screening cutoff) on 60 vCPUs (AMD EPYC).", "G₀W₀@r²SCAN quasiparticle energies with their ground state, 2 runs (36 atoms, 2 k-points): 33 s (1,228 bands, 100 eV screening cutoff) and 59 s (1,310 bands, 105 eV screening cutoff) on 4 vCPUs (AMD EPYC).", "r²SCAN single point with band energies (36 atoms, 24 k-points, bands at 3 k-points): 15 s on 4 vCPUs (AMD EPYC 9R45).", "r²SCAN+SOC single point with band energies (36 atoms, 24 k-points, with a search for the band edges over many further k-points): 36 s on 16 vCPUs (AMD EPYC).", "Together these used 3.4 vCPU-hours."]}}